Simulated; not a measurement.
{"material": "amorphous SiO₂/largely crystalline HfO₂ with an oxide layer of 50% La and 50% Ta", "family": "dipole layers between amorphous silica and largely crystalline hafnia", "design": {"dopant": "La", "codopant": "Ta", "share": 50}, "added_cations_1e14_per_cm2": {"La": 3.63, "Ta": 3.63}, "method": "Learned potentials made this structure. NEP89 quenched the two films, and PET-MAD relaxed them, and then, with every mass set to 25 u, melted the middle of the stack at 5000 K, held it at 3200 K for 4.5 ps, cooled it to 1400 K in 9 ps and then to 100 K, and relaxed it. r²SCAN at 500 eV (PAW, Γ point, dipole correction) then relaxed it for up to 12 steps, towards 0.12 eV/Å. Atoms tagged 0 stayed where the potentials put them, and those tagged 2 moved as one body. The undoped stacks' and crystalline oxides' values were calculated beforehand in the DFT code, with the same PAW files. A threshold shift is the vacuum step of a blank, which is the same stack with a layer of HfO₂, less this stack's.", "check_against_measurements": "This method missed its check: for six elements, differences between mean shifts were 0.32 V off, where 0.25 was allowed and predicting no change gives 0.44. That supports a large change's direction, and not its size. The other quantities are unchecked.", "limits": "There is no silicon channel, gate metal or fixed charge, and the layer was put at the interface by hand. The potentials have no explicit long-range electrostatics. PET-MAD's energies favour large dipoles more than r²SCAN's do, so it probably exaggerates differences between layers. The slab's free faces can set its gap. The melt's height is fixed by an assumed volume for each oxide, which the added thickness mostly repeats.", "note": "This is one small glass. Its step scatters from glass to glass by 0.6 to 1.2 V, depending on the layer, so only the mean of many is a prediction. A state's shares are as the DFT code divides it among the atoms, and another division would give other shares.", "zero_of_the_shifts": "The blank only adds HfO₂ to HfO₂, which should shift nothing, yet its vacuum step lies 0.26 ± 0.05 V from that of the stack with no layer, for an unknown cause. So the zero of these shifts is unsure by about that much, and those from the blank were mostly more negative than the measured ones.", "threshold_shift_of_all_cells_V": {"mean": -0.384, "standard_error": 0.066, "cells": 128, "mean_from_the_stack_with_no_layer": -0.119}, "r2SCAN": {"vacuum_step_hafnia_less_silica_eV": -1.955, "slab_gap_eV": 3.843, "highest_filled_state_shares": {"O": 0.94, "Si": 0.04, "Hf": 0.0, "Ta": 0.0, "La": 0.02}, "lowest_empty_state_shares": {"O": 0.38, "Si": 0.0, "Hf": 0.21, "Ta": 0.37, "La": 0.04}, "threshold_shift_V": 1.221, "largest_force_left_eV_per_angstrom": 0.09, "dopants": {"La": {"effective_coordination_number": 5.0, "oxygen_bond_angstrom": 2.425, "share_of_its_oxygens_on_Si": 0.5, "share_of_its_oxygens_on_Hf": 0.28}, "Ta": {"effective_coordination_number": 4.64, "oxygen_bond_angstrom": 1.92, "share_of_its_oxygens_on_Si": 0.17, "share_of_its_oxygens_on_Hf": 0.56}}, "Si_O_Si_bridges": 43, "oxygens_on_one_Si": 10, "O_O_bonds": 0}, "structure_from_the_learned_potentials": {"cell_angstrom": [10.5, 10.5, 30.0], "elements": "O O Si O O O O O O O Si O O O Si Si O O Si Si O O Si Si O O Si O Si Si O Si Si Si Si Si O Si Si O Si O Si O O O O O Si O O O O O O Si O O O O O O O Si O O Si O O O O O O Hf Hf Hf O O O Hf O O O O O Hf O O O Hf Hf Hf O O O Hf O O O O O Hf O O O O O O O Hf O O O O Hf O Hf O O Hf Hf O O O Hf O O O O O Hf O Hf Hf Hf Hf O Hf O O O Hf O Hf O O O O O O O O Ta O La La Ta O O Ta O O O O La La O Ta", "tags": "101000101101001011110110100000111000111111111010111100001000001000010111221122212111221111121222212112122121221211111212211122222221111211122221111111111111111111111111", "positions_angstrom": [[8.364, 8.762, 10.184], [10.096, 2.97, 6.261], [1.086, 9.561, 11.504], [10.276, 7.886, 8.385], [8.275, 9.634, 7.741], [0.673, 5.413, 7.503], [8.277, 4.743, 10.644], [6.567, 9.819, 5.596], [1.156, 6.313, 9.944], [1.566, 10.467, 12.766], [7.968, 6.648, 6.61], [5.066, 3.714, 13.468], [10.433, 0.871, 7.806], [6.603, 4.826, 8.602], [6.176, 7.356, 12.283], [10.237, 1.318, 6.251], [3.801, 2.377, 11.416], [2.788, 8.31, 14.256], [7.918, 1.621, 12.025], [2.206, 5.487, 10.86], [8.426, 7.992, 5.754], [8.36, 2.123, 10.517], [5.22, 2.923, 12.014], [3.906, 7.888, 8.16], [3.587, 6.402, 11.161], [9.047, 0.356, 5.627], [1.273, 0.52, 8.637], [5.052, 3.951, 6.781], [8.095, 9.594, 6.128], [8.754, 8.41, 8.693], [5.744, 4.001, 10.942], [3.762, 8.026, 11.047], [3.175, 2.699, 9.927], [2.573, 0.771, 6.097], [4.541, 2.48, 7.232], [5.128, 10.182, 6.262], [2.293, 8.502, 11.437], [2.287, 9.926, 14.168], [8.609, 9.052, 11.749], [7.622, 8.067, 12.609], [6.741, 5.047, 10.231], [5.034, 8.522, 11.927], [5.919, 3.95, 14.866], [2.716, 4.242, 9.971], [1.714, 5.26, 12.373], [2.347, 10.496, 7.533], [8.67, 2.444, 13.152], [4.578, 6.407, 8.012], [9.255, 3.469, 10.222], [1.17, 10.039, 15.351], [6.388, 6.481, 10.923], [6.283, 1.735, 12.19], [7.896, 7.128, 8.179], [5.435, 1.147, 6.943], [3.135, 2.264, 6.436], [9.962, 4.317, 7.224], [8.194, 0.033, 12.148], [4.354, 2.448, 8.838], [2.32, 7.533, 7.922], [6.473, 6.124, 6.253], [8.878, 5.3, 6.5], [1.109, 0.936, 5.416], [4.113, 8.561, 9.583], [0.96, 6.769, 8.397], [9.624, 3.639, 8.67], [4.681, 8.892, 7.147], [5.628, 5.337, 7.404], [1.934, 1.805, 9.405], [3.78, 10.468, 5.338], [10.201, 8.832, 11.97], [0.033, 3.561, 11.144], [0.901, 10.11, 9.964], [5.718, 5.655, 22.652], [6.973, 2.153, 24.233], [8.634, 3.839, 18.858], [5.941, 2.215, 20.527], [8.442, 5.657, 22.838], [5.719, 2.154, 22.651], [5.681, 0.404, 24.608], [3.311, 7.384, 19.258], [5.68, 7.41, 24.608], [9.893, 9.253, 18.926], [4.146, 0.395, 17.305], [1.865, 7.385, 20.713], [0.426, 3.906, 24.6], [9.558, 7.406, 23.126], [4.684, 2.256, 18.929], [1.852, 5.674, 18.849], [6.712, 6.585, 18.767], [3.334, 0.351, 19.248], [8.554, 0.376, 19.392], [6.975, 9.152, 24.233], [7.095, 3.956, 20.222], [3.194, 2.156, 22.848], [5.722, 9.151, 22.65], [9.556, 3.906, 23.125], [0.427, 0.405, 24.6], [1.811, 3.916, 20.739], [8.443, 9.155, 22.84], [4.61, 3.898, 20.983], [9.839, 7.496, 20.934], [4.306, 7.408, 23.138], [9.145, 7.195, 17.246], [8.123, 7.404, 24.656], [2.868, 3.906, 24.66], [4.54, 7.242, 20.951], [5.68, 3.908, 24.608], [1.843, 0.268, 20.732], [8.121, 3.906, 24.652], [1.718, 9.154, 24.233], [9.826, 3.797, 20.927], [0.426, 7.406, 24.6], [7.12, 0.506, 20.821], [9.736, 2.079, 18.97], [5.947, 5.721, 20.544], [4.952, 4.97, 15.752], [0.674, 2.123, 20.531], [0.469, 5.65, 22.644], [6.853, 6.938, 16.07], [1.72, 5.653, 24.232], [6.975, 5.656, 24.233], [9.895, 4.417, 17.012], [4.574, 0.529, 20.929], [9.817, 0.393, 20.986], [9.556, 0.406, 23.127], [3.191, 9.158, 22.847], [2.867, 0.406, 24.662], [3.192, 5.657, 22.846], [0.466, 2.154, 22.646], [8.123, 0.404, 24.655], [4.307, 0.406, 23.139], [2.069, 9.032, 18.716], [8.53, 7.544, 19.264], [0.75, 9.105, 20.512], [6.023, 9.153, 20.588], [4.308, 3.908, 23.136], [1.818, 6.446, 16.168], [3.182, 3.823, 19.257], [2.752, 3.804, 17.271], [0.468, 9.151, 22.645], [8.439, 2.155, 22.839], [1.72, 2.155, 24.232], [2.866, 7.406, 24.661], [0.583, 5.613, 20.525], [7.357, 4.592, 17.419], [9.42, 5.634, 19.311], [7.414, 4.558, 14.759], [1.444, 4.108, 14.882], [2.114, 2.042, 19.075], [5.806, 2.586, 15.757], [7.36, 9.251, 19.026], [5.487, 6.761, 13.61], [5.619, 6.107, 17.212], [7.162, 1.764, 18.545], [5.088, 9.055, 15.108], [0.706, 8.435, 16.72], [8.488, 5.744, 16.085], [4.321, 7.438, 17.14], [6.596, 10.477, 16.33], [1.301, 4.714, 16.59], [9.681, 6.066, 14.755], [4.518, 5.493, 18.931], [7.15, 7.427, 20.938], [4.515, 9.085, 19.294], [3.184, 6.003, 14.007], [10.121, 4.16, 13.252], [3.718, 0.133, 14.429], [5.754, 1.347, 17.148]]}, "structure_after_r2SCAN": {"cell_angstrom": [10.5, 10.5, 30.0], "elements": "O O Si O O O O O O O Si O O O Si Si O O Si Si O O Si Si O O Si O Si Si O Si Si Si Si Si O Si Si O Si O Si O O O O O Si O O O O O O Si O O O O O O O Si O O Si O O O O O O Hf Hf Hf O O O Hf O O O O O Hf O O O Hf Hf Hf O O O Hf O O O O O Hf O O O O O O O Hf O O O O Hf O Hf O O Hf Hf O O O Hf O O O O O Hf O Hf Hf Hf Hf O Hf O O O Hf O Hf O O O O O O O O Ta O La La Ta O O Ta O O O O La La O Ta", "tags": "101000101101001011110110100000111000111111111010111100001000001000010111221122212111221111121222212112122121221211111212211122222221111211122221111111111111111111111111", "positions_angstrom": [[8.37, 8.732, 10.19], [10.096, 2.97, 6.261], [1.108, 9.526, 11.488], [10.276, 7.886, 8.385], [8.275, 9.634, 7.741], [0.673, 5.413, 7.503], [8.271, 4.639, 10.658], [6.567, 9.819, 5.596], [1.167, 6.317, 9.945], [1.534, 10.48, 12.735], [7.968, 6.648, 6.61], [5.155, 3.609, 13.372], [10.433, 0.871, 7.806], [6.603, 4.826, 8.602], [6.209, 7.31, 12.282], [10.237, 1.318, 6.251], [3.789, 2.308, 11.39], [2.596, 8.331, 14.369], [7.941, 1.523, 11.953], [2.238, 5.486, 10.825], [8.426, 7.992, 5.754], [8.413, 2.016, 10.456], [5.245, 2.814, 11.924], [3.906, 7.888, 8.16], [3.615, 6.401, 11.113], [9.047, 0.356, 5.627], [1.273, 0.52, 8.637], [5.052, 3.951, 6.781], [8.095, 9.594, 6.128], [8.754, 8.41, 8.693], [5.73, 3.922, 10.87], [3.803, 8.024, 11.035], [3.169, 2.68, 9.913], [2.573, 0.771, 6.097], [4.541, 2.48, 7.232], [5.128, 10.182, 6.262], [2.358, 8.51, 11.493], [2.287, 9.982, 14.137], [8.656, 8.972, 11.75], [7.666, 7.994, 12.615], [6.75, 4.984, 10.227], [5.096, 8.487, 11.898], [6.042, 3.841, 14.728], [2.736, 4.231, 9.958], [1.751, 5.238, 12.335], [2.347, 10.496, 7.533], [8.652, 2.364, 13.091], [4.578, 6.407, 8.012], [9.261, 3.396, 10.205], [1.234, 10.252, 15.351], [6.413, 6.405, 10.949], [6.304, 1.617, 12.047], [7.896, 7.128, 8.179], [5.435, 1.147, 6.943], [3.135, 2.264, 6.436], [9.962, 4.317, 7.224], [8.272, -0.043, 12.156], [4.354, 2.448, 8.838], [2.32, 7.533, 7.922], [6.473, 6.124, 6.253], [8.878, 5.3, 6.5], [1.109, 0.936, 5.416], [4.115, 8.579, 9.575], [0.96, 6.769, 8.397], [9.624, 3.639, 8.67], [4.681, 8.892, 7.147], [5.628, 5.337, 7.404], [1.915, 1.81, 9.397], [3.78, 10.468, 5.338], [10.251, 8.737, 11.954], [0.065, 3.468, 11.101], [0.929, 10.076, 9.952], [5.86, 5.461, 22.462], [7.115, 1.959, 24.043], [8.784, 3.648, 18.689], [6.092, 2.029, 20.346], [8.583, 5.463, 22.648], [5.861, 1.96, 22.461], [5.823, 0.21, 24.418], [3.448, 7.205, 19.051], [5.821, 7.216, 24.417], [10.033, 9.081, 18.74], [4.346, 0.203, 17.102], [2.005, 7.192, 20.493], [0.568, 3.712, 24.41], [9.7, 7.212, 22.936], [4.854, 2.067, 18.729], [1.969, 5.427, 18.675], [6.86, 6.421, 18.618], [3.474, 0.148, 19.047], [8.706, 0.192, 19.215], [7.117, 8.958, 24.043], [7.231, 3.775, 20.05], [3.336, 1.962, 22.657], [5.864, 8.956, 22.46], [9.698, 3.711, 22.935], [0.569, 0.211, 24.41], [1.95, 3.72, 20.577], [8.585, 8.96, 22.649], [4.75, 3.694, 20.801], [9.989, 7.318, 20.756], [4.447, 7.214, 22.948], [9.31, 7.026, 17.11], [8.265, 7.21, 24.466], [3.01, 3.712, 24.47], [4.677, 7.054, 20.761], [5.822, 3.714, 24.418], [1.997, 0.067, 20.545], [8.262, 3.712, 24.462], [1.86, 8.96, 24.043], [9.966, 3.597, 20.749], [0.568, 7.211, 24.41], [7.275, 0.323, 20.647], [9.897, 1.888, 18.802], [6.097, 5.544, 20.361], [5.073, 4.828, 15.636], [0.828, 1.928, 20.346], [0.611, 5.456, 22.454], [7.025, 6.794, 15.949], [1.861, 5.459, 24.042], [7.117, 5.462, 24.043], [10.043, 4.23, 16.87], [4.718, 0.35, 20.729], [9.968, 0.196, 20.805], [9.698, 0.212, 22.937], [3.333, 8.964, 22.657], [3.009, 0.212, 24.472], [3.334, 5.463, 22.656], [0.608, 1.959, 22.455], [8.264, 0.21, 24.465], [4.449, 0.212, 22.948], [2.213, 8.86, 18.503], [8.687, 7.365, 19.085], [0.896, 8.916, 20.308], [6.173, 8.955, 20.402], [4.45, 3.714, 22.946], [1.982, 6.319, 16.132], [3.337, 3.63, 19.1], [2.922, 3.606, 17.124], [0.61, 8.957, 22.455], [8.581, 1.961, 22.649], [1.862, 1.961, 24.042], [3.008, 7.212, 24.47], [0.722, 5.418, 20.344], [7.502, 4.429, 17.27], [9.546, 5.444, 19.168], [7.525, 4.479, 14.617], [1.671, 4.036, 14.799], [2.283, 1.85, 18.915], [5.998, 2.452, 15.586], [7.501, 9.066, 18.857], [5.482, 6.756, 13.61], [5.771, 5.964, 17.053], [7.328, 1.606, 18.38], [5.1, 9.02, 15.124], [0.823, 8.377, 16.407], [8.641, 5.585, 15.955], [4.464, 7.294, 16.973], [6.785, 10.356, 16.181], [1.468, 4.578, 16.529], [9.862, 5.911, 14.648], [4.66, 5.321, 18.751], [7.299, 7.24, 20.784], [4.654, 8.892, 19.123], [3.192, 5.973, 13.969], [10.277, 3.92, 13.24], [3.784, 0.066, 14.265], [5.934, 1.234, 16.985]]}, "run_times": ["melt and quench of 2 cells with the learned potential PET-MAD, 64 runs (168 atoms): 2,310 to 6,753 s each on 4 vCPUs (AMD EPYC, Intel Xeon).", "r²SCAN relaxation, 128 runs (168 atoms): 128 to 709 s each on 16 vCPUs (AMD EPYC, Intel Xeon).", "HSE06 single point, 4 runs (168 atoms): 451 to 754 s each on 16 vCPUs (AMD EPYC)."]}